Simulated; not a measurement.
{"formula": "Cd2SeS", "space_group": "P3m1", "property": "point defect", "of": {"defect": "F on S's site"}, "method": {"name": "r²SCAN+rVV10 supercell at one k-point, searched from several starting structures in PBEsol, corrected for its size, and set against HSE06's band edges", "program": "VASP 6.6.1, with our DFT code for the band edges and the permittivity, and pydefect 0.10.1 for the correction", "known_error": "Twenty donors' levels were 0.15 eV from measured ones on average, but the seven deeper than 0.1 eV were 0.4 off and the worst 1.4; formation energies were 0.5 eV off for Schottky and Frenkel pairs, nearly all in halides, and a like calculation of neutral oxygen vacancies was 0.8 eV off."}, "notes": ["Charges from +1 to −1 were calculated, in a supercell of 48 atoms whose images lie 10.9 Å apart. There, at one mean-value k-point, away from Γ, VASP relaxed 13 defect structures with PBEsol, and then, with r²SCAN+rVV10, the best at each charge that the defect held. A relaxation stops, often at its first step in the second functional, once it is predicted to gain under 4 meV more in the first or 8 meV in the second, and that gain is counted. One that runs out of steps may have up to 50 meV left. The size correction (after Kumagai and Oba) uses a static permittivity of 9.1 to 9.6 by axis.", "The remaining notes are on the crystal's structure and ground state.", "The gap in r²SCAN+rVV10 is typically 20 to 30% too narrow, by our tests."], "caution": "Some of these results are doubtful; see the notes after them.", "structure": {"cell": {"a": 4.227, "c": 6.896}, "sites": [["Cd", "1a", 0, 0, 0], ["Cd", "1b", "1/3", "2/3", 0.4787], ["Se", "1a", 0, 0, 0.6162], ["S", "1b", "1/3", "2/3", 0.111]], "relaxed_in": "r²SCAN+rVV10", "starting_structure": "a calculated one from the Materials Project"}, "values": {"host_band_gap_eV": 1.73, "stable_charges": [1, -1], "further_charges_may_be_stable": true, "transition_levels": [{"charges": "+1/-1", "above_valence_band_eV": 1.63, "below_conduction_band_eV": 0.11}], "formation_energy_with_fermi_level_at_valence_band_top_eV": {"+1": -0.2, "-1": 3.05}, "formation_energy_with_fermi_level_in_mid_gap_eV": 0.66, "growth_for_these_energies": {"favours_the_defect": "most", "chemical_potentials_from_elements_at_0_K_eV": {"F": -3.79, "S": -1.57}, "in_equilibrium_with": ["the phases into which the crystal would decompose, in its place", "elemental Cd", "solid CdS from the Materials Project", "solid CdF₂ from the Materials Project"]}}, "ground_state": {"method": "r²SCAN+rVV10", "program": "our DFT code", "energy_above_hull_meV_per_atom": 7, "magnetic_order": "none"}, "notes_on_the_results": {"notes": ["Aligned by the mean electrostatic potential, HSE06's valence-band top lies 0.30 eV below r²SCAN+rVV10's, and its conduction-band bottom 0.25 eV above r²SCAN+rVV10's, whose gap is 1.19 eV with the supercell's settings. Unless it is said below, a deep level stays put while those edges move, so its depth changes by that edge's shift.", "The level (+1/−1) takes more than one electron at once, but there the charge 0 lies 0.08 eV higher by a hydrogen-like estimate, so near that a negative U isn't shown.", "At a charge of +1, it has 3 Cd at 2.33 to 2.39 Å, where S had 4 Cd at 2.55 Å (of which 1 Cd is now 3.82 Å away), and lies 0.6 Å off the site. At a charge of −1, it has 3 Cd at 2.22 to 2.58 Å, where S had 4 Cd at 2.55 Å (of which 1 Cd is now 3.23 Å away), and lies 1.3 Å off the site, and one Cd atom has moved 0.8 Å towards the defect's site.", "These energies put the crystal 7 meV per atom above its competing phases of other formulas, which is within the functional's error, so it is taken as level with them, which narrows the chemical potentials' range or fixes them.", "F₂ is taken as no richer than at 1000 K and 1 bar, and all else is at 0 K. With the Fermi level less than 0.20 eV above the valence-band top its energy is below zero, so it would form until it had pushed the Fermi level back.", "The level (+1/−1) lies so near the conduction-band bottom that the charge −1 may not be stable. Only the nearest neighbours are listed, so longer bonds may be left out."]}, "run_times": {"this_property": ["Our DFT code, r²SCAN single point, 2 runs (4 atoms): 7 s (144 k-points) and 11 s (450 k-points) on 4 vCPUs (AMD EPYC).", "Our DFT code, r²SCAN single point with band energies, 3 runs (4 atoms): from 7 s (144 k-points, bands at 3 k-points) to 11 s (240 k-points, bands at 4 k-points) on 4 vCPUs (AMD EPYC), summing to 28 s.", "Our DFT code, HSE06 single point (4 atoms, 196 k-points): 14 s on 16 vCPUs (AMD EPYC).", "Our DFT code, r²SCAN DFPT Γ-point phonons, permittivity and Born charges with their ground state (4 atoms, 243 k-points, further k-points of its own for the field's response): 39 s on 16 vCPUs (AMD EPYC).", "pydefect, finite-size charge corrections, 11 runs: 2 to 3 s each on 4 vCPUs (AMD EPYC), summing to 32 s.", "Its runs, timed or not, include those on the perfect crystal, and any on an element, but not those behind its hull of competing phases."]}}